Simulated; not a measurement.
{"formula": "Ag2AuAl", "space_group": "C2/m", "property": "Bader charges", "method": {"name": "r²SCAN, with Bader's analysis of the density", "program": "our DFT code", "known_error": "In our tests on over 100 crystals, our DFT code's and VASP's mean charges of an element differed by 0.01 e in the median, and by about 0.3 e at most, in perchlorates, where our DFT code's match a calculation with all the electrons."}, "notes": ["A Bader charge is not an oxidation state: in a salt it's usually smaller, and in an alloy it also counts how the atoms share the space.", "Our own script averages the atoms' charges, and gives any maximum of the density on a bond between two like atoms of a non-metal or metalloid to those atoms.", "Electrons between the atoms, as in an electride, count as an atom's unless the density has a maximum there.", "The values leave out spin–orbit coupling."], "caution": "The crystal's structure or ground state is in some doubt; see the notes after the results.", "values": {"mean_charges_e": {"Ag": -0.23, "Au": -1.04, "Al": 1.5}, "mean_basin_volumes_Å3": {"Ag": 17.4, "Au": 22.6, "Al": 8.9}}, "structure": {"cell": {"a": 9.844, "b": 3.105, "c": 4.588, "beta": 108.6}, "sites": [["Ag", "4i", 0.2362, 0, 0.7385], ["Au", "2a", 0, 0, 0], ["Al", "2d", 0, 0.5, 0.5]], "relaxed_in": "r²SCAN", "starting_structure": "a calculated one from the Alexandria database"}, "ground_state": {"method": "r²SCAN", "program": "our DFT code", "energy_above_hull_meV_per_atom": 74, "magnetic_order": "none"}, "notes_on_the_results": {"notes": ["The remaining notes are on the crystal's structure and ground state.", "Started from a learned potential's guess instead, DFT relaxes the crystal into another form, with space group Immm and 16.59 Å³ per atom, which is 6 meV per atom lower, and which the energy above the hull doesn't count."]}, "run_times": {"this_property": ["Our DFT code, r²SCAN single point with Bader charges (4 atoms, 3,456 k-points): 24 s on 16 vCPUs (Intel Xeon)."]}}